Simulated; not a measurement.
{"formula": "RbCuPtSe3", "space_group": "P2_1/m", "property": "optical response and colour of a metal", "method": {"name": "r²SCAN+rVV10", "program": "dft", "known_error": "In our tests on 21 metals, its reflectance near 633 nm missed the measured one by 4 percentage points in the median, but by 19 to 28 in copper, TiN and AuAl₂, and in an earlier test by 38 in VN."}, "notes": ["The spectrum is that of independent particles, without local fields or spin–orbit coupling. The free electrons' damping isn't calculated, but taken as 0.1 eV. The transitions between bands are smeared by 0.1 eV, and their lifetimes, which would smooth peaks and dips, are left out.", "A reflectance is a flat surface's at normal incidence, and the colour is that of its mirror reflection in daylight. They and ε are means over polarisations. The film is free-standing and has that mean ε, and the sunlight is AM1.5G. The sphere is far smaller than the wavelength, and a value for a range is a mean over photon energy. The dip is the lowest clear local minimum from 390 to 750 nm, and its place is only rough.", "The remaining notes are on the crystal's structure and ground state.", "r²SCAN+rVV10 puts Cu's and Ag's filled d levels too high, so such a compound's gap is typically 0.6 to 1.1 eV too narrow, and can close."], "structure": {"cell": {"a": 7.96, "b": 3.892, "c": 10.046, "beta": 111.33}, "sites": [["Rb", "2e", 0.2452, 0.25, 0.1978], ["Cu", "2e", 0.4334, 0.25, 0.9191], ["Pt", "2e", 0.836, 0.25, 0.35], ["Se", "2e", 0.3753, 0.25, 0.6623], ["Se", "2e", 0.7545, 0.25, 0.0812], ["Se", "2e", 0.9483, 0.25, 0.6171]], "relaxed_in": "r²SCAN+rVV10", "starting_structure": "a calculated one from the Open Quantum Materials Database"}, "values": {"unscreened_plasma_energy_of_free_electrons_eV": null, "polarisation_of_plasmon_and_onset": "none, as they are those of the mean ε", "lowest_plasmon_eV": null, "interband_onset_eV": 0.36, "reflectance_percent": {"450 nm": 29, "550 nm": 36, "633 nm": 41, "650 nm": 40}, "permittivity_at_633_nm": {"ε1": 5.8, "ε2": 10}, "dip_in_reflectance": {"wavelength_nm": 490, "reflectance_percent": 26}, "interband_ε2": {"0.5 eV": 1.6, "0.75 eV": 1.8, "1 eV": 4.5, "1.25 eV": 6.5, "1.5 eV": 11, "2 eV": 9.7, "3 eV": 6.9, "5 eV": 5.9}, "colour_CIELAB": {"L*": 66, "a*": 6, "b*": 9, "C*": 11}, "sunlight_absorbed_by_an_opaque_piece_percent": 66, "daylight_through_a_10_nm_film_percent": 48, "width_of_hyperbolic_range_eV": 0.07, "absorption_of_a_small_sphere_in_water_um2_per_um3": {"400 to 700 nm": 14, "700 to 1350 nm": 2.8}, "mean_interband_ε2_from_800_to_2500_nm": 5.0}, "ground_state": {"method": "r²SCAN+rVV10", "program": "dft", "energy_above_hull_meV_per_atom": 45, "magnetic_order": "none"}, "notes_on_the_results": {"notes": ["In this method it is a semimetal, whose few free carriers depend on how the Fermi level is smeared. Their plasma energy comes out about 1.1 eV (1.8 along b, 0.7 along a and 0.2 perpendicular to the ab plane), which is too rough to count as a value, and the plasmon gets none either.", "Up to 8 eV, the mean ε₂ of the transitions between bands has local peaks of 12 at 1.6 eV, 7.3 at 2.9 eV and 6.5 at 4.6 eV. It first reaches 1 at 0.36 eV.", "At 633 nm, by axis, ε is −4.0 + 15i at 38° from c, 8.1 + 4.4i at 16° from a and 13 + 11i along b. Depending on the polarisation, the reflectance runs from 27 to 55%, a contrast of 28 points.", "Between 0.5 and 5 eV, a small sphere of it in water absorbs with its most prominent peak at 2.34 eV, where its cross-section for each volume is 20 μm² per μm³ and ε is −0.75 + 4.8i for the polarisation that absorbs most. By 5 eV that cross-section has risen further, to 37. The sphere's plasmon needs ε₁ near −3.5 and a small ε₂.", "From 0.3 eV, the lowest energy that is looked at, to 0.37 eV the crystal is hyperbolic: ε₁ is negative for one polarisation and positive for another, and in both larger in size than ε₂. The loss matters least at 0.30 eV, where ε is −19 + 13i along b and 17 + 0.61i at 38° from c. Its upper end is set by the negative ε₁, and just beyond it ε is −7.9 + 8.1i along b."]}, "run_times": {"this_property": ["r²SCAN+rVV10 single point with independent-particle optics (12 atoms, 240 k-points, 120-point k-mesh for the optics, 186 bands, k·p interpolation between the k-points): 75 s on 16 vCPUs (Intel Xeon)."]}}